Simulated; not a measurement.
{"material": "amorphous SiO₂/largely crystalline HfO₂ with an oxide layer of 75% Sn and 25% Tc", "family": "dipole layers between amorphous silica and largely crystalline hafnia", "design": {"dopant": "Tc", "codopant": "Sn", "share": 75}, "added_cations_1e14_per_cm2": {"Sn": 5.44, "Tc": 1.81}, "method": "Learned potentials made this structure. NEP89 quenched the two films, and PET-MAD relaxed them, and then, with every mass set to 25 u, melted the middle of the stack at 5000 K, held it at 3200 K for 4.5 ps, cooled it to 1400 K in 9 ps and then to 100 K, and relaxed it. r²SCAN at 500 eV (PAW, Γ point, dipole correction) then relaxed it for up to 12 steps, towards 0.12 eV/Å. Atoms tagged 0 stayed where the potentials put them, and those tagged 2 moved as one body. The undoped stacks' and crystalline oxides' values were calculated beforehand in the DFT code, with the same PAW files. A threshold shift is the vacuum step of a blank, which is the same stack with a layer of HfO₂, less this stack's. In trials with Tc alone, no chain of bonds joined the silica to the hafnia in 8 of 11 cells. The shift of such a cell is that of two separate faces with the oxide between them, and not of a bonded gate stack.", "check_against_measurements": "This method missed its check: for six elements, differences between mean shifts were 0.32 V off, where 0.25 was allowed and predicting no change gives 0.44. That supports a large change's direction, and not its size. The other quantities are unchecked. No measured shift was compared for Sn. No measured shift was compared for Tc.", "limits": "There is no silicon channel, gate metal or fixed charge, and the layer was put at the interface by hand. The potentials have no explicit long-range electrostatics. PET-MAD's energies favour large dipoles more than r²SCAN's do, so it probably exaggerates differences between layers. The slab's free faces can set its gap. The melt's height is fixed by an assumed volume for each oxide, which the added thickness mostly repeats.", "note": "This is one small glass. Its step scatters from glass to glass by 0.6 to 1.2 V, depending on the layer, so only the mean of many is a prediction. A state's shares are as the DFT code divides it among the atoms, and another division would give other shares.", "zero_of_the_shifts": "The blank only adds HfO₂ to HfO₂, which should shift nothing, yet its vacuum step lies 0.26 ± 0.05 V from that of the stack with no layer, for an unknown cause. So the zero of these shifts is unsure by about that much, and those from the blank were mostly more negative than the measured ones.", "threshold_shift_of_all_cells_V": {"mean": 0.016, "standard_error": 0.079, "cells": 110, "mean_from_the_stack_with_no_layer": 0.303}, "r2SCAN": {"vacuum_step_hafnia_less_silica_eV": -1.923, "slab_gap_eV": 1.482, "highest_filled_state_shares": {"O": 0.94, "Si": 0.0, "Hf": 0.05, "Tc": 0.01, "Sn": 0.0}, "lowest_empty_state_shares": {"O": 0.5, "Si": 0.01, "Hf": 0.01, "Tc": 0.48, "Sn": 0.0}, "threshold_shift_V": 0.422, "largest_force_left_eV_per_angstrom": 0.087, "dopants": {"Sn": {"effective_coordination_number": 4.86, "oxygen_bond_angstrom": 2.031, "share_of_its_oxygens_on_Si": 0.32, "share_of_its_oxygens_on_Hf": 0.56}, "Tc": {"effective_coordination_number": 3.91, "oxygen_bond_angstrom": 1.739, "share_of_its_oxygens_on_Si": 0.12, "share_of_its_oxygens_on_Hf": 0.38}}, "Si_O_Si_bridges": 43, "oxygens_on_one_Si": 10, "O_O_bonds": 0}, "structure_from_the_learned_potentials": {"cell_angstrom": [10.5, 10.5, 30.0], "elements": "O Si O O O O Si O O O Si O O O Si O O Si O Si O Si O O O Si O Si Si O Si Si O O O O Si O O O O O Si O O O O O Si Si Si Si O O O O O O O O Si O O Si Si Si O O Si O Si O O Hf O Hf Hf Hf Hf O Hf O Hf Hf O O Hf O Hf O Hf O Hf O O Hf O O O Hf O Hf O O O O O O O O O O Hf O O O O O O O O O O O Hf Hf Hf O Hf O O Hf O O O O Hf O Hf O Hf O O O Tc O O Sn O O O O O Sn O O Tc O O O O Sn O Sn O O O Sn O Sn O", "tags": "010100001001101001000101011101000010001111011110110101011011111010010011112211221221121212112222111112212221122121222111122212211112121112222121111111111111111111111111111", "positions_angstrom": [[2.121, 7.28, 5.167], [5.4, 8.268, 9.698], [10.264, 1.556, 7.902], [6.444, 2.955, 12.884], [2.691, 8.242, 7.657], [8.355, 8.876, 6.722], [4.831, 10.38, 6.051], [0.05, 10.174, 5.941], [7.407, 0.379, 12.414], [6.27, 8.581, 8.29], [0.687, 0.964, 6.679], [4.006, 7.4, 9.711], [1.374, 2.902, 9.931], [10.127, 7.461, 5.538], [2.812, 6.783, 10.597], [0.096, 8.623, 7.954], [5.405, 4.219, 6.317], [6.388, 5.688, 9.776], [1.073, 3.748, 7.507], [0.381, 2.865, 8.661], [3.674, 9.359, 5.472], [9.074, 4.563, 10.231], [3.021, 3.514, 5.644], [7.985, 5.486, 9.448], [0.8, 4.905, 5.183], [6.89, 4.332, 12.157], [5.945, 4.556, 10.846], [6.207, 1.324, 13.014], [0.868, 6.426, 5.751], [2.614, 2.903, 14.498], [1.425, 3.586, 5.932], [3.498, 0.993, 8.274], [4.831, 1.484, 5.577], [4.603, 10.494, 7.643], [8.124, 8.332, 12.993], [6.742, 6.724, 6.56], [9.913, 8.779, 6.492], [4.023, 2.496, 7.876], [3.395, 0.875, 9.869], [2.661, 5.153, 10.522], [8.925, 10.474, 14.492], [8.911, 6.081, 14.255], [6.857, 8.356, 6.804], [6.379, 7.19, 10.407], [2.977, 7.106, 12.167], [9.444, 3.417, 9.178], [8.405, 4.061, 11.62], [1.055, 6.288, 7.37], [1.296, 3.778, 13.966], [7.639, 6.94, 13.753], [1.317, 7.613, 8.26], [1.037, 10.054, 12.86], [0.813, 2.128, 5.529], [2.444, 10.142, 11.938], [2.126, 0.716, 7.421], [4.777, 0.971, 12.275], [1.4, 3.638, 12.385], [6.137, 9.443, 5.808], [10.038, 10.126, 12.133], [1.485, 7.39, 9.845], [3.871, 0.099, 11.226], [0.044, 5.137, 10.668], [1.328, 5.356, 14.399], [5.452, 5.758, 6.93], [8.63, 9.914, 12.998], [3.242, 7.932, 6.139], [4.287, 6.706, 6.324], [4.97, 9.521, 10.633], [4.372, 2.923, 6.332], [5.309, 5.519, 8.537], [1.391, 4.228, 10.88], [6.593, 7.455, 14.894], [7.531, 6.333, 17.542], [7.806, 5.949, 19.507], [2.702, 3.426, 22.812], [4.452, 4.84, 23.298], [4.494, 5.709, 19.308], [9.708, 3.254, 20.638], [4.451, 10.087, 23.311], [6.206, 5.952, 23.017], [6.419, 8.77, 20.745], [9.7, 3.422, 22.816], [0.951, 4.837, 23.298], [2.539, 8.753, 20.681], [6.203, 4.529, 19.176], [2.701, 0.7, 23.015], [9.787, 8.664, 20.677], [4.45, 8.713, 24.783], [9.522, 4.897, 15.735], [7.948, 3.465, 24.77], [4.564, 0.636, 18.94], [1.158, 1.544, 16.853], [9.702, 2.171, 24.399], [2.701, 8.674, 22.828], [4.448, 3.468, 24.768], [0.953, 10.086, 23.311], [9.55, 4.872, 19.434], [8.114, 7.434, 20.859], [0.925, 4.55, 21.136], [0.804, 5.891, 19.05], [5.015, 3.321, 15.847], [7.954, 4.838, 23.301], [0.951, 6.272, 24.828], [8.103, 9.925, 21.187], [4.452, 1.029, 24.828], [6.199, 3.428, 22.814], [6.199, 8.675, 22.828], [2.872, 2.044, 19.092], [7.872, 4.578, 21.225], [0.952, 1.028, 24.829], [0.954, 3.466, 24.768], [2.625, 10.006, 18.969], [2.702, 7.419, 24.407], [4.422, 4.543, 21.134], [7.957, 6.272, 24.831], [9.701, 0.695, 23.02], [6.204, 0.7, 23.017], [2.594, 4.875, 19.268], [3.21, 7.747, 15.368], [9.577, 7.427, 18.858], [9.8, 2.086, 18.935], [9.703, 5.95, 23.013], [9.7, 8.671, 22.826], [4.452, 6.273, 24.827], [6.235, 3.264, 20.741], [7.95, 10.085, 23.313], [6.202, 2.176, 24.398], [0.925, 9.884, 21.216], [2.578, 3.335, 20.663], [6.411, 10.114, 19.273], [6.114, 1.104, 14.631], [2.702, 2.176, 24.397], [4.454, 9.601, 21.066], [2.7, 5.952, 23.012], [5.936, 7.058, 19.792], [1.294, 7.569, 17.809], [8.141, 0.819, 18.806], [7.952, 1.026, 24.833], [9.703, 7.418, 24.407], [0.952, 8.713, 24.783], [6.204, 7.421, 24.408], [3.377, 7.429, 19.424], [7.947, 8.712, 24.784], [9.897, 9.999, 18.983], [9.783, 8.423, 17.266], [9.83, 7.163, 16.15], [10.462, 3.238, 14.756], [2.118, 7.138, 13.92], [4.903, 8.965, 17.322], [7.842, 2.108, 20.374], [3.846, 1.151, 16.832], [0.285, 9.606, 16.508], [2.747, 3.797, 17.087], [1.076, 1.028, 18.847], [4.875, 1.848, 20.477], [0.961, 2.063, 20.727], [3.432, 2.668, 16.102], [8.155, 9.004, 17.162], [0.916, 8.592, 13.574], [0.94, 7.387, 20.607], [4.529, 6.282, 17.327], [6.143, 7.448, 16.764], [0.26, 5.104, 17.252], [10.298, 1.027, 15.486], [7.928, 3.811, 15.96], [6.268, 1.65, 17.923], [1.112, 0.72, 13.987], [6.909, 2.159, 16.093], [6.81, 5.761, 12.931], [3.168, 7.947, 17.351], [8.604, 1.221, 16.77]]}, "structure_after_r2SCAN": {"cell_angstrom": [10.5, 10.5, 30.0], "elements": "O Si O O O O Si O O O Si O O O Si O O Si O Si O Si O O O Si O Si Si O Si Si O O O O Si O O O O O Si O O O O O Si Si Si Si O O O O O O O O Si O O Si Si Si O O Si O Si O O Hf O Hf Hf Hf Hf O Hf O Hf Hf O O Hf O Hf O Hf O Hf O O Hf O O O Hf O Hf O O O O O O O O O O Hf O O O O O O O O O O O Hf Hf Hf O Hf O O Hf O O O O Hf O Hf O Hf O O O Tc O O Sn O O O O O Sn O O Tc O O O O Sn O Sn O O O Sn O Sn O", "tags": "010100001001101001000101011101000010001111011110110101011011111010010011112211221221121212112222111112212221122121222111122212211112121112222121111111111111111111111111111", "positions_angstrom": [[2.121, 7.28, 5.167], [5.472, 8.291, 9.701], [10.264, 1.556, 7.902], [6.62, 3.034, 12.883], [2.691, 8.242, 7.657], [8.355, 8.876, 6.722], [4.831, 10.38, 6.051], [0.05, 10.174, 5.941], [7.628, 0.487, 12.298], [6.27, 8.581, 8.29], [0.687, 0.964, 6.679], [4.048, 7.507, 9.694], [1.413, 2.898, 9.898], [10.127, 7.461, 5.538], [2.871, 6.82, 10.534], [0.096, 8.623, 7.954], [5.405, 4.219, 6.317], [6.425, 5.692, 9.746], [1.073, 3.748, 7.507], [0.381, 2.865, 8.661], [3.674, 9.359, 5.472], [9.143, 4.618, 10.178], [3.021, 3.514, 5.644], [8.02, 5.501, 9.395], [0.8, 4.905, 5.183], [7.028, 4.425, 12.153], [6.035, 4.596, 10.871], [6.42, 1.393, 12.931], [0.868, 6.426, 5.751], [3.005, 3.044, 14.273], [1.425, 3.586, 5.932], [3.498, 0.993, 8.274], [4.831, 1.484, 5.577], [4.603, 10.494, 7.643], [8.391, 8.434, 12.811], [6.742, 6.724, 6.56], [9.913, 8.779, 6.492], [4.023, 2.496, 7.876], [3.488, 0.892, 9.872], [2.752, 5.201, 10.317], [9.199, 10.596, 14.329], [9.191, 6.191, 14.085], [6.857, 8.356, 6.804], [6.417, 7.181, 10.399], [3.079, 7.016, 12.122], [9.451, 3.411, 9.181], [8.533, 4.161, 11.601], [1.055, 6.288, 7.37], [1.614, 3.852, 13.842], [7.913, 7.065, 13.619], [1.317, 7.613, 8.26], [1.249, 10.088, 12.735], [0.813, 2.128, 5.529], [2.684, 10.084, 11.897], [2.126, 0.716, 7.421], [4.973, 1.039, 12.228], [1.612, 3.776, 12.265], [6.137, 9.443, 5.808], [10.277, 10.235, 11.977], [1.519, 7.441, 9.85], [4.064, 0.139, 11.197], [0.138, 5.176, 10.54], [1.555, 5.421, 14.338], [5.452, 5.758, 6.93], [8.871, 10.021, 12.845], [3.242, 7.932, 6.139], [4.287, 6.706, 6.324], [5.164, 9.57, 10.635], [4.372, 2.923, 6.332], [5.309, 5.519, 8.537], [1.498, 4.287, 10.742], [6.946, 7.681, 14.773], [7.922, 6.412, 17.324], [8.274, 6.019, 19.277], [3.178, 3.49, 22.557], [4.928, 4.904, 23.043], [4.95, 5.77, 18.993], [10.156, 3.295, 20.407], [4.928, 10.151, 23.056], [6.682, 6.016, 22.763], [6.876, 8.816, 20.511], [10.176, 3.486, 22.561], [1.428, 4.902, 23.043], [2.992, 8.794, 20.459], [6.65, 4.592, 18.904], [3.177, 0.764, 22.76], [10.24, 8.688, 20.433], [4.926, 8.778, 24.528], [9.918, 5.016, 15.542], [8.424, 3.529, 24.516], [5.041, 0.663, 18.672], [1.539, 1.554, 16.664], [10.178, 2.236, 24.145], [3.177, 8.738, 22.573], [4.924, 3.532, 24.514], [1.429, 10.15, 23.056], [10.007, 4.902, 19.224], [8.543, 7.489, 20.663], [1.417, 4.616, 20.879], [1.255, 5.93, 18.852], [5.432, 3.469, 15.691], [8.43, 4.902, 23.046], [1.427, 6.336, 24.574], [8.588, 9.992, 20.912], [4.928, 1.093, 24.573], [6.675, 3.492, 22.559], [6.675, 8.739, 22.573], [3.33, 1.986, 18.89], [8.314, 4.648, 20.976], [1.428, 1.092, 24.575], [1.43, 3.53, 24.514], [3.074, 9.955, 18.616], [3.178, 7.483, 24.152], [4.885, 4.628, 20.875], [8.433, 6.336, 24.577], [10.178, 0.759, 22.765], [6.68, 0.764, 22.763], [3.071, 4.881, 18.984], [3.417, 7.986, 15.24], [9.989, 7.416, 18.675], [10.247, 2.076, 18.756], [10.179, 6.014, 22.759], [10.176, 8.736, 22.572], [4.928, 6.337, 24.572], [6.673, 3.34, 20.483], [8.426, 10.15, 23.058], [6.678, 2.24, 24.144], [1.398, 9.956, 20.935], [3.072, 3.382, 20.409], [6.878, 10.162, 19.056], [6.38, 1.15, 14.553], [3.179, 2.24, 24.142], [4.904, 9.659, 20.8], [3.176, 6.016, 22.758], [6.375, 7.135, 19.531], [1.658, 7.673, 17.644], [8.578, 0.841, 18.617], [8.428, 1.091, 24.578], [10.179, 7.482, 24.152], [1.428, 8.777, 24.528], [6.68, 7.485, 24.154], [3.779, 7.442, 19.223], [8.423, 8.776, 24.53], [10.374, 10.001, 18.718], [10.239, 8.473, 17.07], [10.221, 7.2, 15.955], [10.817, 3.264, 14.643], [2.289, 7.25, 13.877], [5.308, 9.173, 17.202], [8.281, 2.182, 20.138], [4.224, 1.217, 16.546], [0.687, 9.638, 16.222], [3.078, 3.753, 16.886], [1.517, 1.043, 18.627], [5.336, 1.913, 20.225], [1.432, 2.149, 20.488], [3.87, 2.752, 15.851], [8.576, 9.046, 17.042], [1.032, 8.633, 13.452], [1.393, 7.44, 20.418], [4.946, 6.51, 17.08], [6.597, 7.682, 16.661], [0.68, 5.192, 17.057], [10.641, 1.094, 15.32], [8.334, 3.886, 15.778], [6.66, 1.711, 17.724], [1.415, 0.777, 13.823], [7.314, 2.243, 15.904], [6.994, 5.865, 12.913], [3.54, 8.181, 17.219], [8.986, 1.291, 16.604]]}, "run_times": ["melt and quench of 2 cells with the learned potential PET-MAD, 64 runs (171 atoms): 4,347 to 7,940 s each on 4 vCPUs (AMD EPYC).", "r²SCAN relaxation, 126 runs (171 atoms): 133 to 1,594 s each on 16 vCPUs (AMD EPYC, Intel Xeon).", "HSE06 single point, 4 runs (171 atoms): 742 to 1,314 s each on 16 vCPUs (AMD EPYC)."]}